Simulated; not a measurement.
{"material": "amorphous Sr₀.₇Al₀.₃O₀.₈₄N₀.₂₁ on 4H-SiC", "family": "amorphous insulators on GaN and silicon carbide", "design": {"channel": "4H-SiC", "host": "Sr", "guest": "Al", "share": 0.3, "nitrogen": 0.2}, "what": "one periodic stack of amorphous Sr₀.₇Al₀.₃O₀.₈₄N₀.₂₁ and 4H-SiC(0001), with two interfaces", "formula": "Al15Sr35C120H24N13O50Si120", "method": "Quenched from the melt with the learned potential PET-MAD, and partly relaxed in r²SCAN with the channel's inner planes held. The barriers use this stack's line-up, HSE06 edges for the channel, and dielectric-dependent PBE0 edges for the vibrating glass. The channel is two mirrored halves, whose backs are capped with hydrogen and face each other across a gap.", "check_against_measurements": {"summary": "Barriers for holes were compared with 18 photoemission values from three groups, mostly of simple oxides on GaN. A change of insulator within one group's values was 0.63 eV off, against 1.03 eV for predicting no change, but among the metal oxides alone it was hardly better than predicting no change. Barriers for electrons failed the same check (1.6 eV off, no better than no change), and oxynitrides, the interface's own dipole and the other properties are unchecked.", "properties": {"barrier for holes": {"bar": "missed, with an error in a change of 0.63 eV, where 0.5 was allowed and predicting no change gives 1.03", "least_change_taken_as_resolved": "0.65 eV"}}, "failed": {"barrier for electrons": "an error in a change of 1.63 eV, against a bar of 0.50 and 1.60 for predicting no change"}}, "known_limit": "Against 12 measured cases on GaN and SiC, ten of this method's conduction edges were within about 0.8 eV, as often high as low. MgO's was about 3 eV too low, and that of an oxide of Al and Ti 1.5 eV too high. So a change in the barrier for electrons between insulators was no better than predicting none.", "caveats": ["By our own rule, a cell is partly crystallised if its cations' strongest Bragg peak is over half a perfect crystal's. Glassy ones have 0.15 to 0.4 of it, and some lie between.", "The hybrid's gaps of these glasses can miss those of real films by about 2 eV either way. Silica's is 9.9 eV against a measured 8.9 (Afanas'ev and Stesmans, 2000), and MgO's barriers on GaN are 2.3 eV for holes and 0.1 for electrons, against a measured 1.2 and 2.8 (Supardan and colleagues, 2019)."], "quench_ps": 13.8, "partly_crystallised": false, "strongest_bragg_peak_of_the_cations": 0.196, "barriers_ev": {"electrons": -0.462, "holes": 0.436}, "r2scan_gap_at_one_k_point_ev": 0.786, "largest_force_left_ev_angstrom": 0.325, "structure_from_learned_potential": {"lattice_angstrom": [[9.228, 5.328, 0.0], [-9.228, 5.328, 0.0], [0.0, 0.0, 49.847]], "sites_fractional": [["Si", 1.0, 0.5059, 0.5513], ["Si", 0.1687, 0.837, 0.5508], ["Si", 0.9968, 0.9969, 0.5486], ["Si", 0.1672, 0.333, 0.5396], ["Si", 0.3305, 0.6674, 0.5511], ["Si", 0.3376, 0.1702, 0.5492], ["Si", 0.4984, 0.5011, 0.5513], ["Si", 0.6679, 0.8353, 0.5509], ["Si", 0.5075, 0.0076, 0.5534], ["Si", 0.6681, 0.3379, 0.5519], ["Si", 0.8317, 0.6688, 0.549], ["Si", 0.8457, 0.1699, 0.555], ["C", 0.1664, 0.6702, 0.5378], ["C", 0.3372, 0.0024, 0.5382], ["C", 0.1669, 0.1644, 0.5362], ["C", 0.3338, 0.5024, 0.5366], ["C", 0.5, 0.8355, 0.5391], ["C", 0.5011, 0.3359, 0.5375], ["C", 0.6647, 0.668, 0.5369], ["C", 0.8334, 0.0018, 0.5378], ["C", 0.6745, 0.1714, 0.5397], ["C", 0.8338, 0.502, 0.5376], ["C", 0.0017, 0.8335, 0.5367], ["C", 0.0014, 0.3379, 0.5375], ["Si", 0.1664, 0.6679, 0.4998], ["Si", 0.3349, 0.0002, 0.4999], ["Si", 0.1668, 0.1652, 0.498], ["Si", 0.3348, 0.5019, 0.4984], ["Si", 0.5001, 0.8344, 0.5004], ["Si", 0.5011, 0.3338, 0.4997], ["Si", 0.6663, 0.6669, 0.4995], ["Si", 0.8321, 1.0, 0.4999], ["Si", 0.6681, 0.167, 0.501], ["Si", 0.8332, 0.5001, 0.4997], ["Si", 0.0, 0.8327, 0.4992], ["Si", 0.9982, 0.334, 0.4989], ["C", 0.1667, 0.5, 0.4867], ["C", 0.3333, 0.8333, 0.4867], ["C", 0.1667, 1.0, 0.4867], ["C", 0.3333, 0.3333, 0.4867], ["C", 0.5, 0.6667, 0.4867], ["C", 0.5, 0.1667, 0.4867], ["C", 0.6667, 0.5, 0.4867], ["C", 0.8333, 0.8333, 0.4867], ["C", 0.6667, 1.0, 0.4867], ["C", 0.8333, 0.3333, 0.4867], ["C", 0.0, 0.6667, 0.4867], ["C", 0.0, 0.1667, 0.4867], ["Si", 0.1667, 0.5, 0.4487], ["Si", 0.3333, 0.8333, 0.4487], ["Si", 0.1667, 1.0, 0.4487], ["Si", 0.3333, 0.3333, 0.4487], ["Si", 0.5, 0.6667, 0.4487], ["Si", 0.5, 0.1667, 0.4487], ["Si", 0.6667, 0.5, 0.4487], ["Si", 0.8333, 0.8333, 0.4487], ["Si", 0.6667, 1.0, 0.4487], ["Si", 0.8333, 0.3333, 0.4487], ["Si", 0.0, 0.6667, 0.4487], ["Si", 0.0, 0.1667, 0.4487], ["C", 0.1667, 0.6667, 0.4361], ["C", 0.3333, 0.0, 0.4361], ["C", 0.1667, 0.1667, 0.4361], ["C", 0.3333, 0.5, 0.4361], ["C", 0.5, 0.8333, 0.4361], ["C", 0.5, 0.3333, 0.4361], ["C", 0.6667, 0.6667, 0.4361], ["C", 0.8333, 0.0, 0.4361], ["C", 0.6667, 0.1667, 0.4361], ["C", 0.8333, 0.5, 0.4361], ["C", 0.0, 0.8333, 0.4361], ["C", 0.0, 0.3333, 0.4361], ["Si", 0.1667, 0.6667, 0.3982], ["Si", 0.3333, 0.0, 0.3982], ["Si", 0.1667, 0.1667, 0.3982], ["Si", 0.3333, 0.5, 0.3982], ["Si", 0.5, 0.8333, 0.3982], ["Si", 0.5, 0.3333, 0.3982], ["Si", 0.6667, 0.6667, 0.3982], ["Si", 0.8333, 0.0, 0.3982], ["Si", 0.6667, 0.1667, 0.3982], ["Si", 0.8333, 0.5, 0.3982], ["Si", 0.0, 0.8333, 0.3982], ["Si", 0.0, 0.3333, 0.3982], ["C", 1.0, 0.5, 0.3857], ["C", 0.1667, 0.8333, 0.3857], ["C", 0.0, 0.0, 0.3857], ["C", 0.1667, 0.3333, 0.3857], ["C", 0.3333, 0.6667, 0.3857], ["C", 0.3333, 0.1667, 0.3857], ["C", 0.5, 0.5, 0.3857], ["C", 0.6667, 0.8333, 0.3857], ["C", 0.5, 1.0, 0.3857], ["C", 0.6667, 0.3333, 0.3857], ["C", 0.8333, 0.6667, 0.3857], ["C", 0.8333, 0.1667, 0.3857], ["Si", 1.0, 0.5, 0.3477], ["Si", 0.1667, 0.8333, 0.3477], ["Si", 0.0, 0.0, 0.3477], ["Si", 0.1667, 0.3333, 0.3477], ["Si", 0.3333, 0.6667, 0.3477], ["Si", 0.3333, 0.1667, 0.3477], ["Si", 0.5, 0.5, 0.3477], ["Si", 0.6667, 0.8333, 0.3477], ["Si", 0.5, 1.0, 0.3477], ["Si", 0.6667, 0.3333, 0.3477], ["Si", 0.8333, 0.6667, 0.3477], ["Si", 0.8333, 0.1667, 0.3477], ["C", 0.1667, 0.6667, 0.3351], ["C", 0.3333, 0.0, 0.3351], ["C", 0.1667, 0.1667, 0.3351], ["C", 0.3333, 0.5, 0.3351], ["C", 0.5, 0.8333, 0.3351], ["C", 0.5, 0.3333, 0.3351], ["C", 0.6667, 0.6667, 0.3351], ["C", 0.8333, 0.0, 0.3351], ["C", 0.6667, 0.1667, 0.3351], ["C", 0.8333, 0.5, 0.3351], ["C", 0.0, 0.8333, 0.3351], ["C", 0.0, 0.3333, 0.3351], ["H", 0.1667, 0.6667, 0.3136], ["H", 0.3333, 0.0, 0.3136], ["H", 0.1667, 0.1667, 0.3136], ["H", 0.3333, 0.5, 0.3136], ["H", 0.5, 0.8333, 0.3136], ["H", 0.5, 0.3333, 0.3136], ["H", 0.6667, 0.6667, 0.3136], ["H", 0.8333, 0.0, 0.3136], ["H", 0.6667, 0.1667, 0.3136], ["H", 0.8333, 0.5, 0.3136], ["H", 0.0, 0.8333, 0.3136], ["H", 0.0, 0.3333, 0.3136], ["Si", 0.9997, 0.5052, 0.9958], ["Si", 0.1675, 0.8332, 0.9996], ["Si", 0.9972, 0.9964, 0.0012], ["Si", 0.1635, 0.3301, 0.0003], ["Si", 0.3317, 0.6692, 0.9995], ["Si", 0.3307, 0.1665, 0.9991], ["Si", 0.5034, 0.5006, 0.9977], ["Si", 0.6652, 0.8334, 0.0043], ["Si", 0.5009, 0.0011, 0.9994], ["Si", 0.6654, 0.3304, 0.9997], ["Si", 0.8348, 0.6648, 0.0003], ["Si", 0.8304, 0.1661, 0.0002], ["C", 0.1656, 0.6667, 0.0125], ["C", 0.3341, 0.001, 0.0118], ["C", 0.1645, 0.1647, 0.0133], ["C", 0.3341, 0.4998, 0.0111], ["C", 0.4991, 0.8346, 0.013], ["C", 0.4989, 0.3333, 0.0117], ["C", 0.6672, 0.6659, 0.0125], ["C", 0.8327, 0.0006, 0.0133], ["C", 0.6652, 0.1653, 0.0133], ["C", 0.8315, 0.4979, 0.0122], ["C", 0.9997, 0.8317, 0.0131], ["C", 0.9984, 0.3353, 0.0113], ["Si", 0.1658, 0.666, 0.05], ["Si", 0.3335, 0.0003, 0.05], ["Si", 0.1667, 0.1665, 0.0507], ["Si", 0.3333, 0.4996, 0.0497], ["Si", 0.4995, 0.8338, 0.051], ["Si", 0.4996, 0.3334, 0.0499], ["Si", 0.6666, 0.6658, 0.0508], ["Si", 0.8335, 0.0005, 0.0512], ["Si", 0.6663, 0.1667, 0.0506], ["Si", 0.8336, 0.4995, 0.05], ["Si", 0.0004, 0.8328, 0.0506], ["Si", 0.9998, 0.3347, 0.0497], ["C", 0.1667, 0.5, 0.063], ["C", 0.3333, 0.8333, 0.063], ["C", 0.1667, 1.0, 0.063], ["C", 0.3333, 0.3333, 0.063], ["C", 0.5, 0.6667, 0.063], ["C", 0.5, 0.1667, 0.063], ["C", 0.6667, 0.5, 0.063], ["C", 0.8333, 0.8333, 0.063], ["C", 0.6667, 1.0, 0.063], ["C", 0.8333, 0.3333, 0.063], ["C", 0.0, 0.6667, 0.063], ["C", 0.0, 0.1667, 0.063], ["Si", 0.1667, 0.5, 0.101], ["Si", 0.3333, 0.8333, 0.101], ["Si", 0.1667, 1.0, 0.101], ["Si", 0.3333, 0.3333, 0.101], ["Si", 0.5, 0.6667, 0.101], ["Si", 0.5, 0.1667, 0.101], ["Si", 0.6667, 0.5, 0.101], ["Si", 0.8333, 0.8333, 0.101], ["Si", 0.6667, 1.0, 0.101], ["Si", 0.8333, 0.3333, 0.101], ["Si", 0.0, 0.6667, 0.101], ["Si", 0.0, 0.1667, 0.101], ["C", 0.1667, 0.6667, 0.1137], ["C", 0.3333, 0.0, 0.1137], ["C", 0.1667, 0.1667, 0.1137], ["C", 0.3333, 0.5, 0.1137], ["C", 0.5, 0.8333, 0.1137], ["C", 0.5, 0.3333, 0.1137], ["C", 0.6667, 0.6667, 0.1137], ["C", 0.8333, 0.0, 0.1137], ["C", 0.6667, 0.1667, 0.1137], ["C", 0.8333, 0.5, 0.1137], ["C", 0.0, 0.8333, 0.1137], ["C", 0.0, 0.3333, 0.1137], ["Si", 0.1667, 0.6667, 0.1515], ["Si", 0.3333, 0.0, 0.1515], ["Si", 0.1667, 0.1667, 0.1515], ["Si", 0.3333, 0.5, 0.1515], ["Si", 0.5, 0.8333, 0.1515], ["Si", 0.5, 0.3333, 0.1515], ["Si", 0.6667, 0.6667, 0.1515], ["Si", 0.8333, 0.0, 0.1515], ["Si", 0.6667, 0.1667, 0.1515], ["Si", 0.8333, 0.5, 0.1515], ["Si", 0.0, 0.8333, 0.1515], ["Si", 0.0, 0.3333, 0.1515], ["C", 1.0, 0.5, 0.1641], ["C", 0.1667, 0.8333, 0.1641], ["C", 0.0, 0.0, 0.1641], ["C", 0.1667, 0.3333, 0.1641], ["C", 0.3333, 0.6667, 0.1641], ["C", 0.3333, 0.1667, 0.1641], ["C", 0.5, 0.5, 0.1641], ["C", 0.6667, 0.8333, 0.1641], ["C", 0.5, 1.0, 0.1641], ["C", 0.6667, 0.3333, 0.1641], ["C", 0.8333, 0.6667, 0.1641], ["C", 0.8333, 0.1667, 0.1641], ["Si", 1.0, 0.5, 0.202], ["Si", 0.1667, 0.8333, 0.202], ["Si", 0.0, 0.0, 0.202], ["Si", 0.1667, 0.3333, 0.202], ["Si", 0.3333, 0.6667, 0.202], ["Si", 0.3333, 0.1667, 0.202], ["Si", 0.5, 0.5, 0.202], ["Si", 0.6667, 0.8333, 0.202], ["Si", 0.5, 1.0, 0.202], ["Si", 0.6667, 0.3333, 0.202], ["Si", 0.8333, 0.6667, 0.202], ["Si", 0.8333, 0.1667, 0.202], ["C", 0.1667, 0.6667, 0.2147], ["C", 0.3333, 0.0, 0.2147], ["C", 0.1667, 0.1667, 0.2147], ["C", 0.3333, 0.5, 0.2147], ["C", 0.5, 0.8333, 0.2147], ["C", 0.5, 0.3333, 0.2147], ["C", 0.6667, 0.6667, 0.2147], ["C", 0.8333, 0.0, 0.2147], ["C", 0.6667, 0.1667, 0.2147], ["C", 0.8333, 0.5, 0.2147], ["C", 0.0, 0.8333, 0.2147], ["C", 0.0, 0.3333, 0.2147], ["H", 0.1667, 0.6667, 0.2362], ["H", 0.3333, 0.0, 0.2362], ["H", 0.1667, 0.1667, 0.2362], ["H", 0.3333, 0.5, 0.2362], ["H", 0.5, 0.8333, 0.2362], ["H", 0.5, 0.3333, 0.2362], ["H", 0.6667, 0.6667, 0.2362], ["H", 0.8333, 0.0, 0.2362], ["H", 0.6667, 0.1667, 0.2362], ["H", 0.8333, 0.5, 0.2362], ["H", 0.0, 0.8333, 0.2362], ["H", 0.0, 0.3333, 0.2362], ["N", 0.2712, 0.4822, 0.7723], ["Sr", 0.7654, 0.3443, 0.7537], ["O", 0.6619, 0.7029, 0.6862], ["O", 0.5122, 0.0067, 0.9664], ["Sr", 0.9823, 0.3247, 0.9344], ["O", 0.2917, 0.1006, 0.754], ["Sr", 0.0663, 0.0782, 0.7716], ["O", 0.635, 0.2036, 0.7908], ["O", 0.6631, 0.349, 0.5843], ["O", 0.1956, 0.9954, 0.6866], ["O", 0.3295, 0.2136, 0.8142], ["O", 0.8209, 0.6747, 0.5817], ["Sr", 0.4124, 0.0897, 0.7164], ["O", 0.622, 0.5431, 0.7989], ["O", 0.3765, 0.8218, 0.7644], ["Al", 0.4119, 0.6786, 0.7728], ["Sr", 0.9218, 0.8798, 0.6954], ["O", 0.9297, 0.0889, 0.6724], ["Al", 0.253, 0.5192, 0.8766], ["Al", 0.0837, 0.4201, 0.7615], ["O", 0.5139, 0.0166, 0.586], ["O", 0.0077, 0.6934, 0.6957], ["O", 0.9624, 0.6767, 0.8562], ["Sr", 0.3379, 0.8302, 0.9322], ["O", 0.1625, 0.5316, 0.9053], ["Al", 0.6588, 0.6616, 0.5956], ["O", 0.001, 0.5037, 0.5839], ["Sr", 0.1012, 0.6336, 0.8203], ["Sr", 0.1481, 0.4036, 0.5979], ["N", 0.2844, 0.079, 0.8865], ["N", 0.4249, 0.6592, 0.8606], ["O", 0.1612, 0.8321, 0.9669], ["O", 0.9382, 0.8821, 0.8011], ["Sr", 0.4299, 0.3528, 0.7692], ["O", 0.3198, 0.1644, 0.5821], ["Sr", 0.8169, 0.1926, 0.8201], ["O", 0.3452, 0.6902, 0.9678], ["O", 0.8122, 0.1539, 0.9676], ["Sr", 0.9125, 0.1804, 0.7158], ["N", 0.0088, 0.7781, 0.9168], ["O", 0.8751, 0.9518, 0.7381], ["N", 0.4246, 0.4474, 0.6616], ["Sr", 0.3754, 0.8194, 0.6163], ["O", 0.3282, 0.8624, 0.8321], ["Al", 0.8957, 0.7315, 0.8842], ["O", 0.3091, 0.6462, 0.583], ["Sr", 0.5951, 0.3541, 0.8256], ["O", 0.7424, 0.302, 0.8515], ["Sr", 0.8683, 0.9849, 0.6193], ["Sr", 0.7307, 0.2273, 0.6131], ["Al", 0.4712, 0.8143, 0.8368], ["O", 0.6575, 0.3068, 0.9672], ["O", 0.6991, 0.6566, 0.6301], ["O", 0.9605, 0.9215, 0.8763], ["Sr", 0.7582, 0.9736, 0.8879], ["Sr", 0.9286, 0.461, 0.879], ["O", 0.5361, 0.7467, 0.9155], ["Al", 0.5261, 0.6254, 0.8879], ["Sr", 0.1932, 0.191, 0.6654], ["O", 0.5253, 0.5129, 0.9653], ["Sr", 0.1609, 0.7081, 0.7373], ["O", 0.8426, 0.6704, 0.9675], ["O", 0.6088, 0.4303, 0.7296], ["O", 0.9923, 0.999, 0.9686], ["N", 0.7016, 0.1936, 0.9151], ["O", 0.9436, 0.2357, 0.7681], ["Al", 0.5623, 0.643, 0.654], ["Al", 0.0983, 0.9723, 0.903], ["Sr", 0.3335, 0.4607, 0.8221], ["Sr", 0.3363, 0.5164, 0.9389], ["O", 0.0701, 0.4425, 0.7246], ["O", 0.4872, 0.7316, 0.8059], ["O", 0.325, 0.8332, 0.6985], ["Sr", 0.5778, 0.8921, 0.6904], ["Sr", 0.4797, 0.3413, 0.6154], ["Al", 0.1675, 0.0121, 0.596], ["O", 0.1207, 0.4499, 0.8497], ["Al", 0.6642, 0.1582, 0.9504], ["O", 0.8427, 0.4242, 0.6498], ["Al", 0.1463, 0.1451, 0.9533], ["N", 0.8892, 0.1837, 0.5879], ["O", 0.1681, 0.8523, 0.5845], ["Sr", 0.3875, 0.0184, 0.7909], ["N", 0.1072, 0.1421, 0.9183], ["Sr", 0.7232, 0.5017, 0.6822], ["O", 0.1558, 0.3091, 0.9672], ["O", 0.5347, 0.7905, 0.6468], ["Al", 0.0034, 0.691, 0.9498], ["Al", 0.2693, 0.2363, 0.8959], ["O", 0.5545, 0.7137, 0.7495], ["O", 0.6777, 0.8288, 0.5841], ["Sr", 0.7667, 0.7041, 0.7631], ["Sr", 0.9506, 0.6366, 0.6171], ["O", 0.1429, 0.0538, 0.6278], ["Sr", 0.4551, 0.5312, 0.7135], ["N", 0.655, 0.9658, 0.8457], ["N", 0.4898, 0.5097, 0.5848], ["Sr", 0.6112, 0.4093, 0.9276], ["O", 0.0116, 0.9946, 0.5808], ["N", 0.703, 0.6355, 0.892], ["O", 0.1656, 0.7381, 0.6484], ["N", 0.3659, 0.4293, 0.8926], ["Sr", 0.5394, 0.1037, 0.8729], ["Sr", 0.6663, 0.9746, 0.7612], ["Sr", 0.1515, 0.9761, 0.8411], ["Sr", 0.7313, 0.7602, 0.8294], ["O", 0.6615, 0.1113, 0.7229], ["O", 0.3101, 0.1655, 0.9665], ["Sr", 0.7548, 0.7922, 0.9409], ["Al", 0.1807, 0.8275, 0.6791], ["O", 0.0103, 0.5319, 0.7741], ["Sr", 0.0609, 0.5108, 0.675], ["N", 0.0001, 0.5245, 0.9624]]}, "structure_after_r2scan": {"lattice_angstrom": [[9.228, 5.328, 0.0], [-9.228, 5.328, 0.0], [0.0, 0.0, 49.847]], "sites_fractional": [["Si", 0.0007, 0.5045, 0.5508], ["Si", 0.1676, 0.8334, 0.5502], ["Si", 0.9974, 0.9957, 0.5484], ["Si", 0.1668, 0.3318, 0.5399], ["Si", 0.3306, 0.6656, 0.5507], ["Si", 0.3365, 0.1672, 0.5491], ["Si", 0.4971, 0.4978, 0.551], ["Si", 0.6672, 0.8336, 0.5508], ["Si", 0.5021, 0.0012, 0.5528], ["Si", 0.6687, 0.3358, 0.5521], ["Si", 0.8308, 0.6675, 0.5494], ["Si", 0.8462, 0.168, 0.5548], ["C", 0.1669, 0.6682, 0.5374], ["C", 0.3353, 0.0001, 0.5377], ["C", 0.1668, 0.1639, 0.5362], ["C", 0.3335, 0.5004, 0.5365], ["C", 0.4998, 0.8333, 0.5388], ["C", 0.5011, 0.3332, 0.5377], ["C", 0.6641, 0.6663, 0.537], ["C", 0.8335, 0.9999, 0.5379], ["C", 0.6724, 0.1681, 0.5402], ["C", 0.8334, 0.501, 0.5379], ["C", 0.0004, 0.8312, 0.5367], ["C", 0.0008, 0.3358, 0.5375], ["Si", 0.1665, 0.6677, 0.4996], ["Si", 0.3347, 0.9999, 0.4998], ["Si", 0.1667, 0.1652, 0.498], ["Si", 0.3344, 0.5012, 0.4983], ["Si", 0.5, 0.8339, 0.5003], ["Si", 0.5012, 0.3333, 0.4998], ["Si", 0.6662, 0.6665, 0.4996], ["Si", 0.832, 0.9995, 0.4999], ["Si", 0.6677, 0.1663, 0.5011], ["Si", 0.8332, 0.5002, 0.4999], ["Si", 0.9995, 0.832, 0.4992], ["Si", 0.9985, 0.3337, 0.4988], ["C", 0.1667, 0.5, 0.4867], ["C", 0.3333, 0.8333, 0.4867], ["C", 0.1667, 1.0, 0.4867], ["C", 0.3333, 0.3333, 0.4867], ["C", 0.5, 0.6667, 0.4867], ["C", 0.5, 0.1667, 0.4867], ["C", 0.6667, 0.5, 0.4867], ["C", 0.8333, 0.8333, 0.4867], ["C", 0.6667, 1.0, 0.4867], ["C", 0.8333, 0.3333, 0.4867], ["C", 0.0, 0.6667, 0.4867], ["C", 0.0, 0.1667, 0.4867], ["Si", 0.1667, 0.5, 0.4487], ["Si", 0.3333, 0.8333, 0.4487], ["Si", 0.1667, 1.0, 0.4487], ["Si", 0.3333, 0.3333, 0.4487], ["Si", 0.5, 0.6667, 0.4487], ["Si", 0.5, 0.1667, 0.4487], ["Si", 0.6667, 0.5, 0.4487], ["Si", 0.8333, 0.8333, 0.4487], ["Si", 0.6667, 1.0, 0.4487], ["Si", 0.8333, 0.3333, 0.4487], ["Si", 0.0, 0.6667, 0.4487], ["Si", 0.0, 0.1667, 0.4487], ["C", 0.1667, 0.6667, 0.4361], ["C", 0.3333, 0.0, 0.4361], ["C", 0.1667, 0.1667, 0.4361], ["C", 0.3333, 0.5, 0.4361], ["C", 0.5, 0.8333, 0.4361], ["C", 0.5, 0.3333, 0.4361], ["C", 0.6667, 0.6667, 0.4361], ["C", 0.8333, 0.0, 0.4361], ["C", 0.6667, 0.1667, 0.4361], ["C", 0.8333, 0.5, 0.4361], ["C", 0.0, 0.8333, 0.4361], ["C", 0.0, 0.3333, 0.4361], ["Si", 0.1667, 0.6667, 0.3982], ["Si", 0.3333, 0.0, 0.3982], ["Si", 0.1667, 0.1667, 0.3982], ["Si", 0.3333, 0.5, 0.3982], ["Si", 0.5, 0.8333, 0.3982], ["Si", 0.5, 0.3333, 0.3982], ["Si", 0.6667, 0.6667, 0.3982], ["Si", 0.8333, 0.0, 0.3982], ["Si", 0.6667, 0.1667, 0.3982], ["Si", 0.8333, 0.5, 0.3982], ["Si", 0.0, 0.8333, 0.3982], ["Si", 0.0, 0.3333, 0.3982], ["C", 1.0, 0.5, 0.3857], ["C", 0.1667, 0.8333, 0.3857], ["C", 0.0, 0.0, 0.3857], ["C", 0.1667, 0.3333, 0.3857], ["C", 0.3333, 0.6667, 0.3857], ["C", 0.3333, 0.1667, 0.3857], ["C", 0.5, 0.5, 0.3857], ["C", 0.6667, 0.8333, 0.3857], ["C", 0.5, 1.0, 0.3857], ["C", 0.6667, 0.3333, 0.3857], ["C", 0.8333, 0.6667, 0.3857], ["C", 0.8333, 0.1667, 0.3857], ["Si", 1.0, 0.5, 0.3477], ["Si", 0.1667, 0.8333, 0.3477], ["Si", 0.0, 0.0, 0.3477], ["Si", 0.1667, 0.3333, 0.3477], ["Si", 0.3333, 0.6667, 0.3477], ["Si", 0.3333, 0.1667, 0.3477], ["Si", 0.5, 0.5, 0.3477], ["Si", 0.6667, 0.8333, 0.3477], ["Si", 0.5, 1.0, 0.3477], ["Si", 0.6667, 0.3333, 0.3477], ["Si", 0.8333, 0.6667, 0.3477], ["Si", 0.8333, 0.1667, 0.3477], ["C", 0.1667, 0.6667, 0.3351], ["C", 0.3333, 0.0, 0.3351], ["C", 0.1667, 0.1667, 0.3351], ["C", 0.3333, 0.5, 0.3351], ["C", 0.5, 0.8333, 0.3351], ["C", 0.5, 0.3333, 0.3351], ["C", 0.6667, 0.6667, 0.3351], ["C", 0.8333, 0.0, 0.3351], ["C", 0.6667, 0.1667, 0.3351], ["C", 0.8333, 0.5, 0.3351], ["C", 0.0, 0.8333, 0.3351], ["C", 0.0, 0.3333, 0.3351], ["H", 0.1667, 0.6667, 0.3136], ["H", 0.3333, 0.0, 0.3136], ["H", 0.1667, 0.1667, 0.3136], ["H", 0.3333, 0.5, 0.3136], ["H", 0.5, 0.8333, 0.3136], ["H", 0.5, 0.3333, 0.3136], ["H", 0.6667, 0.6667, 0.3136], ["H", 0.8333, 0.0, 0.3136], ["H", 0.6667, 0.1667, 0.3136], ["H", 0.8333, 0.5, 0.3136], ["H", 0.0, 0.8333, 0.3136], ["H", 0.0, 0.3333, 0.3136], ["Si", 0.9996, 0.5053, 0.9956], ["Si", 0.1667, 0.8335, 0.9996], ["Si", 0.9971, 0.9961, 0.001], ["Si", 0.1619, 0.3296, 0.9999], ["Si", 0.3309, 0.6689, 0.9992], ["Si", 0.3297, 0.1667, 0.9988], ["Si", 0.5001, 0.5006, 0.9972], ["Si", 0.664, 0.834, 0.0081], ["Si", 0.5001, 0.0029, 0.9995], ["Si", 0.6642, 0.3315, 0.9997], ["Si", 0.8352, 0.6658, 0.9998], ["Si", 0.8289, 0.1669, 0.0001], ["C", 0.1655, 0.667, 0.0123], ["C", 0.3333, 0.0014, 0.0117], ["C", 0.1637, 0.1648, 0.0131], ["C", 0.3323, 0.4997, 0.0108], ["C", 0.4979, 0.8352, 0.013], ["C", 0.4978, 0.3342, 0.0113], ["C", 0.6662, 0.6664, 0.0118], ["C", 0.8321, 0.001, 0.0131], ["C", 0.6646, 0.1663, 0.0133], ["C", 0.831, 0.4987, 0.0119], ["C", 0.999, 0.8319, 0.013], ["C", 0.9975, 0.3347, 0.0111], ["Si", 0.1655, 0.6657, 0.0498], ["Si", 0.3335, 0.0006, 0.0499], ["Si", 0.1667, 0.1663, 0.0505], ["Si", 0.3325, 0.4991, 0.0495], ["Si", 0.4987, 0.8339, 0.0513], ["Si", 0.4989, 0.3333, 0.0497], ["Si", 0.6665, 0.6654, 0.051], ["Si", 0.8338, 0.001, 0.0515], ["Si", 0.6662, 0.1672, 0.0506], ["Si", 0.8339, 0.4997, 0.0497], ["Si", 0.0006, 0.8327, 0.0505], ["Si", 0.9994, 0.3348, 0.0495], ["C", 0.1667, 0.5, 0.063], ["C", 0.3333, 0.8333, 0.063], ["C", 0.1667, 1.0, 0.063], ["C", 0.3333, 0.3333, 0.063], ["C", 0.5, 0.6667, 0.063], ["C", 0.5, 0.1667, 0.063], ["C", 0.6667, 0.5, 0.063], ["C", 0.8333, 0.8333, 0.063], ["C", 0.6667, 1.0, 0.063], ["C", 0.8333, 0.3333, 0.063], ["C", 0.0, 0.6667, 0.063], ["C", 0.0, 0.1667, 0.063], ["Si", 0.1667, 0.5, 0.101], ["Si", 0.3333, 0.8333, 0.101], ["Si", 0.1667, 1.0, 0.101], ["Si", 0.3333, 0.3333, 0.101], ["Si", 0.5, 0.6667, 0.101], ["Si", 0.5, 0.1667, 0.101], ["Si", 0.6667, 0.5, 0.101], ["Si", 0.8333, 0.8333, 0.101], ["Si", 0.6667, 1.0, 0.101], ["Si", 0.8333, 0.3333, 0.101], ["Si", 0.0, 0.6667, 0.101], ["Si", 0.0, 0.1667, 0.101], ["C", 0.1667, 0.6667, 0.1137], ["C", 0.3333, 0.0, 0.1137], ["C", 0.1667, 0.1667, 0.1137], ["C", 0.3333, 0.5, 0.1137], ["C", 0.5, 0.8333, 0.1137], ["C", 0.5, 0.3333, 0.1137], ["C", 0.6667, 0.6667, 0.1137], ["C", 0.8333, 0.0, 0.1137], ["C", 0.6667, 0.1667, 0.1137], ["C", 0.8333, 0.5, 0.1137], ["C", 0.0, 0.8333, 0.1137], ["C", 0.0, 0.3333, 0.1137], ["Si", 0.1667, 0.6667, 0.1515], ["Si", 0.3333, 0.0, 0.1515], ["Si", 0.1667, 0.1667, 0.1515], ["Si", 0.3333, 0.5, 0.1515], ["Si", 0.5, 0.8333, 0.1515], ["Si", 0.5, 0.3333, 0.1515], ["Si", 0.6667, 0.6667, 0.1515], ["Si", 0.8333, 0.0, 0.1515], ["Si", 0.6667, 0.1667, 0.1515], ["Si", 0.8333, 0.5, 0.1515], ["Si", 0.0, 0.8333, 0.1515], ["Si", 0.0, 0.3333, 0.1515], ["C", 1.0, 0.5, 0.1641], ["C", 0.1667, 0.8333, 0.1641], ["C", 0.0, 0.0, 0.1641], ["C", 0.1667, 0.3333, 0.1641], ["C", 0.3333, 0.6667, 0.1641], ["C", 0.3333, 0.1667, 0.1641], ["C", 0.5, 0.5, 0.1641], ["C", 0.6667, 0.8333, 0.1641], ["C", 0.5, 1.0, 0.1641], ["C", 0.6667, 0.3333, 0.1641], ["C", 0.8333, 0.6667, 0.1641], ["C", 0.8333, 0.1667, 0.1641], ["Si", 1.0, 0.5, 0.202], ["Si", 0.1667, 0.8333, 0.202], ["Si", 0.0, 0.0, 0.202], ["Si", 0.1667, 0.3333, 0.202], ["Si", 0.3333, 0.6667, 0.202], ["Si", 0.3333, 0.1667, 0.202], ["Si", 0.5, 0.5, 0.202], ["Si", 0.6667, 0.8333, 0.202], ["Si", 0.5, 1.0, 0.202], ["Si", 0.6667, 0.3333, 0.202], ["Si", 0.8333, 0.6667, 0.202], ["Si", 0.8333, 0.1667, 0.202], ["C", 0.1667, 0.6667, 0.2147], ["C", 0.3333, 0.0, 0.2147], ["C", 0.1667, 0.1667, 0.2147], ["C", 0.3333, 0.5, 0.2147], ["C", 0.5, 0.8333, 0.2147], ["C", 0.5, 0.3333, 0.2147], ["C", 0.6667, 0.6667, 0.2147], ["C", 0.8333, 0.0, 0.2147], ["C", 0.6667, 0.1667, 0.2147], ["C", 0.8333, 0.5, 0.2147], ["C", 0.0, 0.8333, 0.2147], ["C", 0.0, 0.3333, 0.2147], ["H", 0.1667, 0.6667, 0.2362], ["H", 0.3333, 0.0, 0.2362], ["H", 0.1667, 0.1667, 0.2362], ["H", 0.3333, 0.5, 0.2362], ["H", 0.5, 0.8333, 0.2362], ["H", 0.5, 0.3333, 0.2362], ["H", 0.6667, 0.6667, 0.2362], ["H", 0.8333, 0.0, 0.2362], ["H", 0.6667, 0.1667, 0.2362], ["H", 0.8333, 0.5, 0.2362], ["H", 0.0, 0.8333, 0.2362], ["H", 0.0, 0.3333, 0.2362], ["N", 0.238, 0.4549, 0.765], ["Sr", 0.7221, 0.2971, 0.7495], ["O", 0.635, 0.6731, 0.6872], ["O", 0.5114, 0.0085, 0.9664], ["Sr", 0.9762, 0.3196, 0.9339], ["O", 0.2609, 0.077, 0.7517], ["Sr", 0.0379, 0.0161, 0.7732], ["O", 0.6009, 0.1556, 0.7872], ["O", 0.6689, 0.3462, 0.5848], ["O", 0.1744, 0.9244, 0.6855], ["O", 0.3124, 0.1927, 0.8114], ["O", 0.8165, 0.6734, 0.5821], ["Sr", 0.3521, 0.9768, 0.7221], ["O", 0.598, 0.5237, 0.7984], ["O", 0.3005, 0.7857, 0.7594], ["Al", 0.3579, 0.6557, 0.7665], ["Sr", 0.9016, 0.8397, 0.6925], ["O", 0.9487, 0.0818, 0.6742], ["Al", 0.2449, 0.5065, 0.8738], ["Al", 0.0385, 0.3642, 0.762], ["O", 0.4982, 0.9992, 0.5855], ["O", 0.9537, 0.6311, 0.6934], ["O", 0.9283, 0.6435, 0.857], ["Sr", 0.3364, 0.8378, 0.9327], ["O", 0.1475, 0.5088, 0.9021], ["Al", 0.6518, 0.6583, 0.5957], ["O", 0.0048, 0.5026, 0.5832], ["Sr", 0.0715, 0.6312, 0.8176], ["Sr", 0.1486, 0.4071, 0.5992], ["N", 0.295, 0.0798, 0.8883], ["N", 0.4204, 0.6491, 0.8574], ["O", 0.1593, 0.8322, 0.967], ["O", 0.006, 0.8301, 0.8042], ["Sr", 0.388, 0.3154, 0.7672], ["O", 0.3169, 0.158, 0.582], ["Sr", 0.8224, 0.1919, 0.8173], ["O", 0.3514, 0.6943, 0.9676], ["O", 0.808, 0.1511, 0.9674], ["Sr", 0.8754, 0.1131, 0.7187], ["N", 0.0165, 0.774, 0.9165], ["O", 0.8598, 0.891, 0.7382], ["N", 0.4127, 0.4209, 0.6611], ["Sr", 0.3466, 0.8003, 0.6171], ["O", 0.3554, 0.8834, 0.8348], ["Al", 0.8966, 0.724, 0.8858], ["O", 0.3113, 0.6434, 0.5826], ["Sr", 0.5735, 0.3158, 0.8208], ["O", 0.7183, 0.2719, 0.8497], ["Sr", 0.8766, 0.9816, 0.6184], ["Sr", 0.6994, 0.1851, 0.6114], ["Al", 0.4771, 0.8052, 0.8331], ["O", 0.6548, 0.3081, 0.9672], ["O", 0.6846, 0.6484, 0.6305], ["O", 0.9766, 0.9142, 0.875], ["Sr", 0.7703, 0.9516, 0.8809], ["Sr", 0.9114, 0.4312, 0.8773], ["O", 0.5158, 0.7439, 0.9137], ["Al", 0.5183, 0.6255, 0.8868], ["Sr", 0.1994, 0.1499, 0.6678], ["O", 0.5212, 0.5178, 0.9646], ["Sr", 0.0753, 0.6315, 0.737], ["O", 0.8417, 0.6725, 0.9668], ["O", 0.5812, 0.4175, 0.7307], ["O", 0.9889, 0.9985, 0.9684], ["N", 0.6998, 0.2046, 0.9154], ["O", 0.9211, 0.1757, 0.7699], ["Al", 0.5421, 0.622, 0.6543], ["Al", 0.1046, 0.9682, 0.9036], ["Sr", 0.3319, 0.4638, 0.8183], ["Sr", 0.3243, 0.5163, 0.9375], ["O", 0.981, 0.3718, 0.7265], ["O", 0.4334, 0.7196, 0.7994], ["O", 0.2563, 0.7218, 0.6997], ["Sr", 0.5256, 0.8282, 0.6966], ["Sr", 0.4775, 0.3338, 0.6149], ["Al", 0.1673, 0.0015, 0.5956], ["O", 0.1128, 0.4333, 0.8468], ["Al", 0.6625, 0.1611, 0.9506], ["O", 0.78, 0.367, 0.6493], ["Al", 0.1431, 0.1433, 0.9532], ["N", 0.8894, 0.1801, 0.588], ["O", 0.168, 0.8454, 0.5836], ["Sr", 0.3433, 0.9801, 0.7906], ["N", 0.107, 0.137, 0.9178], ["Sr", 0.6758, 0.4595, 0.6825], ["O", 0.1535, 0.3077, 0.9668], ["O", 0.4987, 0.7599, 0.6493], ["Al", 0.0023, 0.6896, 0.95], ["Al", 0.2725, 0.2344, 0.8967], ["O", 0.5059, 0.7032, 0.7437], ["O", 0.6756, 0.8269, 0.5841], ["Sr", 0.6946, 0.6494, 0.7554], ["Sr", 0.9057, 0.5831, 0.6169], ["O", 0.1421, 0.0285, 0.6282], ["Sr", 0.4008, 0.4917, 0.7112], ["N", 0.6803, 0.9338, 0.8353], ["N", 0.4864, 0.5037, 0.5845], ["Sr", 0.6015, 0.4021, 0.9277], ["O", 0.0158, 0.9945, 0.5806], ["N", 0.7057, 0.6625, 0.8926], ["O", 0.1194, 0.6606, 0.6472], ["N", 0.3672, 0.4264, 0.8917], ["Sr", 0.531, 0.0821, 0.8747], ["Sr", 0.6359, 0.946, 0.77], ["Sr", 0.1758, 0.9793, 0.8427], ["Sr", 0.7695, 0.7259, 0.8291], ["O", 0.6235, 0.055, 0.725], ["O", 0.3086, 0.1653, 0.9661], ["Sr", 0.73, 0.781, 0.9407], ["Al", 0.1363, 0.7465, 0.6783], ["O", 0.9595, 0.4613, 0.778], ["Sr", 0.9914, 0.4276, 0.675], ["N", 0.0022, 0.524, 0.9619]]}, "definitions": "The barrier for holes is the channel's valence edge less the insulator's, and that for electrons is the insulator's conduction edge less the channel's. By our own rule, the glass's valence edge passes over one filled level for every 20 anions, which in oxides usually puts it 0.2 to 0.7 eV under the highest, and with nitrogen can put it further. Its conduction edge passes over up to as many empty levels that are spread over fewer than ten atoms.", "run_times": ["r²SCAN and HSE06 on the channel's crystal (8 atoms): 8 s on 16 vCPUs (Intel Xeon).", "melt, quench and vibrations of the glass with PET-MAD, 6 runs (110 atoms): 1,817 to 2,753 s each on 4 vCPUs (AMD EPYC).", "r²SCAN relaxation of the glass in the DFT code, 6 runs (110 atoms): 222 to 830 s each on 16 vCPUs (AMD EPYC, Intel Xeon).", "levels of the glass in the DFT code, once with HSE06 and twice with dielectric-dependent PBE0, 6 runs (110 atoms): 253 to 592 s each on 16 vCPUs (AMD EPYC, Intel Xeon).", "melt and quench of the insulator on the channel with PET-MAD, 10 runs (281 atoms): 626 to 1,170 s each on 16 vCPUs (AMD EPYC, Intel Xeon).", "r²SCAN relaxation of the stack in the DFT code, 10 runs (377 atoms): 323 to 743 s each on 16 vCPUs (AMD EPYC, Intel Xeon)."]}